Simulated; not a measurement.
{"formula": "CaBi2F11", "space_group": "Ibam", "property": "electric field gradients and quadrupole couplings", "method": {"name": "r²SCAN", "program": "dft", "known_error": "In our tests on 74 crystals, 83 quadrupole couplings of various elements lay typically 10% from the measured ones, and within 25% four times in five, though small ones can be far off."}, "notes": ["The gradients are for atoms at rest. Vzz is the tensor's principal value of largest size. A coupling is the size of eQVzz/h, for the isotope's tabulated quadrupole moment Q (Stone, IAEA, INDC(NDS)-0833, 2021, and for Bi arXiv:2503.19488). A site's number counts its element's sites in the structure's order. The gradients are calculated with harder PAW data than usual, which can change the gradients at elements other than Bi by about a tenth.", "Spin–orbit coupling is left out, which can move the gradients at and beside Bi. In our tests it moved some heavy elements' by next to nothing, and Bi's in Bi₂Se₃ by over half."], "caution": "Some of these results are doubtful; see the notes after them.", "structure": {"cell": {"a": 8.078, "b": 10.159, "c": 10.775}, "sites": [["Ca", "4a", 0, 0, 0.25], ["Bi", "8j", 0.1435, 0.3186, 0], ["F", "4d", 0.5, 0, 0], ["F", "8j", 0.1281, 0.7159, 0], ["F", "16k", 0.1025, 0.184, 0.1403], ["F", "16k", 0.2327, 0.0722, 0.3672]], "relaxed_in": "r²SCAN", "starting_structure": "a calculated one from the Alexandria database"}, "values": {"sites": {"Ca": {"Vzz_1e21_V_per_m2": 1.41, "asymmetry": 0.22, "isotope": "43Ca", "quadrupole_coupling_size_MHz": 1.39, "highest_NQR_line_MHz": 0.297}, "Bi": {"Vzz_1e21_V_per_m2": 23.9, "asymmetry": 0.2, "Vzz_axis": "towards a neighbouring F", "isotope": "209Bi", "quadrupole_coupling_size_MHz": 244, "highest_NQR_line_MHz": 40.5}, "F1": {"Vzz_1e21_V_per_m2": 22.3, "asymmetry": 0.18}, "F2": {"Vzz_1e21_V_per_m2": 19.3, "asymmetry": 0.0}, "F3": {"Vzz_1e21_V_per_m2": 17.1, "asymmetry": 0.11}, "F4": {"Vzz_1e21_V_per_m2": 16.8, "asymmetry": 0.1}}}, "ground_state": {"method": "r²SCAN", "program": "dft", "energy_above_hull_meV_per_atom": 60, "magnetic_order": "none"}, "notes_on_the_results": {"notes": ["By Löwdin's projections, Bi's p orbital along the axis of Vzz holds 0.44 electrons, and the two across it 0.44 each on average. These counts move charge from anions to cations, so they compare only between sites with like neighbours, and to about 0.03 electron. In our tests an imbalance of under 0.2 electron followed the gradient poorly.", "At Ca, F1, F2, F3 and F4, a coarser mesh of k-points may change the gradient by up to a quarter, or by 0.04 × 10²¹ V/m² where it is small.", "The remaining notes are on the crystal's structure and ground state.", "The ground state's Fermi level lies about 0.9 eV above a gap of about 1.3 eV, with 2 electrons between them for every 28 atoms.", "By the formula's charges, its Bi has a partly filled s shell, so in the real crystal those ions may split into two valences and open a gap. In our tests BaBiO₃, SrBiO₃ and BiO₂ were metals with one Bi site, but had gaps in lower forms with two."]}, "run_times": {"this_property": ["r²SCAN single point with electric field gradients, 2 runs (28 atoms, 800 eV cutoff): 30 s (5×5×5 k-mesh) and 53 s (256 k-points) on 16 vCPUs (AMD EPYC).", "r²SCAN single point (28 atoms, 6×6×6 k-mesh): 17 s on 16 vCPUs (AMD EPYC).", "Together these used 27 vCPU-minutes."]}}